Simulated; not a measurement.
{"formula": "Rb2Mo2O7", "space_group": "Ama2", "property": "Bader charges", "method": {"name": "r²SCAN, with Bader's analysis of the density", "program": "our DFT code", "known_error": "In our tests on over 100 crystals, our DFT code's and VASP's mean charges of an element differed by 0.01 e in the median, and by about 0.3 e at most, in perchlorates, where our DFT code's match a calculation with all the electrons."}, "notes": ["Sites are numbered by element in the order of the structure's list, and are given only where an element's atoms differ by 0.05 e or more.", "A Bader charge is not an oxidation state: in a salt it's usually smaller, and in an alloy it also counts how the atoms share the space.", "Our own script averages the atoms' charges, and gives any maximum of the density on a bond between two like atoms of a non-metal or metalloid to those atoms.", "The remaining notes are on the crystal's structure and ground state.", "A real form can lie above another if it is made at high pressure or temperature. DFT can also misrank two forms, as r²SCAN puts rutile above anatase, and hcp Co above bcc.", "In a wide-gap oxide of Ti, V, Nb, Ta, Mo or W, the gap in r²SCAN is typically 0 to 15% below the measured edge of absorption, by our tests."], "caution": "The crystal's structure or ground state is in some doubt; see the notes after the results.", "structure": {"cell": {"a": 11.918, "b": 12.881, "c": 10.267}, "sites": [["Rb", "4a", 0, 0, 0], ["Rb", "4b", 0.25, 0.0166, 0.2406], ["Rb", "4b", 0.25, 0.2486, 0.479], ["Rb", "4b", 0.25, 0.2876, 0.9991], ["Mo", "4a", 0, 0, 0.5652], ["Mo", "4b", 0.25, 0.0327, 0.7898], ["Mo", "8c", 0.0136, 0.2473, 0.7323], ["O", "4b", 0.25, 0.024, 0.9608], ["O", "4b", 0.25, 0.1621, 0.7414], ["O", "8c", 0.0317, 0.1421, 0.6085], ["O", "8c", 0.0383, 0.2053, 0.891], ["O", "8c", 0.1014, 0.3498, 0.6878], ["O", "8c", 0.1113, 0.4814, 0.9619], ["O", "8c", 0.1237, 0.2068, 0.2261], ["O", "8c", 0.1238, 0.4719, 0.2329]], "relaxed_in": "r²SCAN", "starting_structure": "a measured one from the Crystallography Open Database"}, "values": {"mean_charges_e": {"Rb": 0.9, "Mo": 2.73, "O": -1.04}, "charges_of_unlike_sites_e": {"Mo1": 2.82, "Mo2": 2.68, "Mo3": 2.7, "O1": -1.07, "O2": -1.01, "O3": -1.11, "O4": -1.02, "O5": -1.03, "O6": -0.91, "O7": -1.02, "O8": -1.12}, "mean_basin_volumes_Å3": {"Rb": 26.3, "Mo": 10.5, "O": 17.5}}, "ground_state": {"method": "r²SCAN", "program": "our DFT code", "energy_above_hull_meV_per_atom": 6, "magnetic_order": "none"}, "notes_on_the_results": {"notes": ["The remaining notes are on the crystal's structure and ground state.", "The crystal lies 6 meV per atom above another structure of this formula, one built by analogy with a form of K₂Mo₂O₇, in space group P-1."]}, "run_times": {"this_property": ["Our DFT code, r²SCAN single point with Bader charges (44 atoms, 60 k-points): 48 s on 16 vCPUs (AMD EPYC)."]}}